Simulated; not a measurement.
{"formula": "Ba2OI2", "space_group": "Ibam", "property": "relaxed structure and formation energy", "method": {"name": "r²SCAN+rVV10", "program": "our DFT code", "known_error": "On compounds with a large volume per atom in our tests, it missed measured formation enthalpies by 0.06 eV per atom and volumes by 1.7% on average. Its competing phases and elements may have used any of our builds. Put on one zero, their energies agreed within 0.13 meV per atom in nine of ten, but about one magnetic run in fifty ended in another state."}, "notes": ["A learned potential took the relaxation's first steps, and DFT finished it. No distortion of lower symmetry was looked for, except any that an order of spins or orbitals brings, so the crystal may be unstable against one.", "The values with spin–orbit coupling rest on a further run, with no atom moved. All the others leave it out. In our tests on six compounds, our DFT code and VASP differed by 0.01 eV per atom on average in the coupling's effect on the formation energy.", "The hull is built from a list of measured and predicted phases of these elements, in the same method. Most of those were relaxed by a learned potential and then loosely by DFT, which in a few left the potential's cell as it was.", "The formation energy is relative to bcc Ba, O₂ molecules and solid I₂.", "Our list of phases has no other structure of this formula, so none was compared.", "The gap in r²SCAN+rVV10 is typically 20 to 30% too narrow, by our tests.", "With spin–orbit coupling a gap in r²SCAN+rVV10 is usually too narrow, so it needn't be nearer the real one than the gap without."], "values": {"formation_energy_eV_per_atom": -2.506, "energy_above_hull_meV_per_atom": 0, "cohesive_energy_eV_per_atom": 4.55, "band_gap_eV": 3.2, "gap_is_direct": false, "least_direct_gap_eV": 3.4, "density_g_per_cm3": 5.1, "volume_Å3_per_atom": 35.44, "magnetic_order": "none", "formation_energy_with_spin_orbit_eV_per_atom": -2.495, "band_gap_with_spin_orbit_eV": 3.08, "least_direct_gap_with_spin_orbit_eV": 3.29, "dimensions_of_bonding": 3, "is_polar": false, "nearest_neighbours_Å": {"Ba–O": 2.51, "Ba–I": 3.59}, "neighbours": {"Ba": "2 O at 2.51 Å (85° apart), 6 I at 3.59 to 3.90 Å and 1 Ba at 3.70 Å [distorted BaO₂I₆ triangular dodecahedron]", "O": "4 Ba at 2.51 Å", "I": "6 Ba at 3.59 to 3.90 Å"}, "lowest_mixture_of_other_formulas": [{"formula": "Ba4OI6", "space_group": "P6_3mc", "share_of_atoms": 0.55, "formation_energy_eV_per_atom": -2.308, "structure_is_from": "the Materials Project"}, {"formula": "Ba4O3I2", "space_group": "Ibam", "share_of_atoms": 0.45, "formation_energy_eV_per_atom": -2.658, "structure_is_from": "our own calculations"}], "energy_above_that_mixture_meV_per_atom": -40}, "structure": {"cell": {"a": 7.445, "b": 14.012, "c": 6.794}, "sites": [["Ba", "8j", 0.174, 0.094, 0], ["O", "4a", 0, 0, 0.25], ["I", "8j", 0.1607, 0.3499, 0]], "relaxed_in": "r²SCAN+rVV10", "before_relaxation": {"source": "a calculated one from the Materials Project", "space_group": "Ibam", "cell": {"a": 7.619, "b": 14.096, "c": 6.896}, "sites": [["Ba", "8j", 0.1749, 0.0932, 0], ["O", "4a", 0, 0, 0.25], ["I", "8j", 0.1569, 0.3504, 0]]}}, "notes_on_the_results": {"notes": ["Through its 2 O and 6 I, Ba shares faces with 5 Ba, edges with 7 Ba, and corners with 6 Ba.", "The relaxed crystal is itself among the listed phases, one from the Materials Project, and the Materials Project or the COD lists a sample in its space group.", "No moments survive from a start with parallel spins.", "The band gap is indirect, from Γ to the zone-boundary point k = (0, 1, 0). The least direct gap lies at the zone-boundary point k = (0, 1, 0). Here k is in the reciprocal axes of the conventional cell."]}, "run_times": {"relaxation_and_ground_state": ["Our DFT code, r²SCAN+rVV10 single point, 2 runs (10 atoms): 7 s (16 k-points) and 21 s (32 k-points, spin-polarised) on 4 vCPUs (AMD EPYC).", "Our DFT code, r²SCAN+rVV10 relaxation (10 atoms, 32 k-points, 6 steps): 18 s on 4 vCPUs (AMD EPYC).", "Our DFT code, r²SCAN+rVV10 relaxation (10 atoms, 135 k-points, 2 steps): 10 s on 16 vCPUs (AMD EPYC).", "Our DFT code, r²SCAN+rVV10 single point with band energies (10 atoms, 32 k-points, bands at 61 k-points): 8 s on 16 vCPUs (AMD EPYC).", "Our DFT code, r²SCAN+rVV10 single point with band energies, 2 runs (10 atoms, 32 k-points): 13 s (bands at 11 k-points) and 15 s (bands at 26 k-points) on 4 vCPUs (AMD EPYC).", "Our DFT code, r²SCAN+rVV10+SOC single point with band energies, 2 runs (10 atoms, 16 k-points): 10 s (bands at 9 k-points) and 25 s (with a search for the band edges over many further k-points) on 16 vCPUs (AMD EPYC).", "Together these used 19 vCPU-minutes."]}}